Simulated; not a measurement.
{"formula": "HgBeS2", "space_group": "Pna2_1", "property": "spin–orbit splittings at the band edges", "method": {"name": "r²SCAN with spin–orbit coupling", "program": "dft", "known_error": "In our tests on 11 semiconductors with no atom heavier than tellurium, r²SCAN's split-off energies were typically 5% under the measured ones (in Carrier and Wei, arXiv:cond-mat/0403409), while its gaps are usually too narrow, and its spin splittings have had only one test against measurement (Sakano et al., arXiv:1205.3005)."}, "notes": ["The bands, and so the gap, were made self-consistent with spin–orbit coupling, with no atom moved.", "Coordinates of k are in the reciprocal axes of the conventional cell.", "The remaining notes are on the crystal's structure and ground state.", "The gap in r²SCAN is typically 20 to 30% too narrow, by our tests."], "values": {"r²SCAN_gap_without_the_coupling_eV": 1.97, "r²SCAN_gap_with_the_coupling_eV": 1.97, "valence_top_at": "near k = (0, 0.04, 0)", "conduction_bottom_at": "Γ", "valence_spin_splitting_meV": 7, "valence_spin_splitting_coefficient_α_eV_Å": 0.11, "conduction_spin_splitting_meV": 0, "conduction_spin_splitting_coefficient_α_eV_Å": "under 0.05"}, "structure": {"cell": {"a": 6.446, "b": 7.65, "c": 6.249}, "sites": [["Hg", "4a", 0.0867, 0.1249, 0], ["Be", "4a", 0.0701, 0.6254, 0.0065], ["S", "4a", 0.0507, 0.5936, 0.6683], ["S", "4a", 0.1122, 0.1553, 0.5956]], "relaxed_in": "r²SCAN", "starting_structure": "a calculated one from the Alexandria database"}, "ground_state": {"method": "r²SCAN", "program": "dft", "energy_above_hull_meV_per_atom": 44, "magnetic_order": "none"}, "notes_on_the_results": {"notes": ["Without the coupling, the valence edge at Γ has three levels within 152 meV. With it, the second pair of levels there lies 41 meV lower than the first, and the third 158 meV lower. The closest fit to one threefold level has a split-off energy of 35 meV. That doesn't count as a value, since unrelated levels can fit so small an energy by chance.", "Without the coupling, the conduction edge isn't a threefold level that lies clear of the other bands, so it gets no split-off energy.", "Spins at the valence edge: the band's two branches lie 7.3 meV apart. The edge lies 0.034 Å⁻¹ from Γ, where time reversal makes them meet, and 1.3 meV higher than the band there. Near Γ they part by 2αk, with a linear coefficient α of 0.11 eV Å along [0 1 0] and next to nothing across it. The spins keep mostly to one axis, along [1 0 0]. Their component along it makes up 97% of their squared length, with each direction of k weighted by its splitting squared. By the same measure, Rashba's pattern makes up 67%.", "Spins at the conduction edge: the band's two branches lie within 1 meV of each other. Near Γ they have no splitting that is linear in k, or one with a coefficient under 0.05 eV Å."]}, "run_times": {"this_property": ["r²SCAN+SOC single point with band energies (16 atoms, 36 k-points, with a search for the band edges over many further k-points): 60 s on 16 vCPUs (AMD EPYC)."]}}